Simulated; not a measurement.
{"formula": "Mn3Pd3Pt2", "space_group": "Cmmm", "property": "electric field gradients and quadrupole couplings", "method": {"name": "r²SCAN", "program": "our DFT code", "known_error": "These runs use our DFT code's usual PAW data, as the ground state did."}, "notes": ["The gradients are for atoms at rest. Vzz is the tensor's principal value of largest size. A coupling is the size of eQVzz/h, for the isotope's tabulated quadrupole moment Q (Stone, IAEA, INDC(NDS)-0833, 2021). A site's number counts its element's sites in the structure's order.", "Spin–orbit coupling is left out, which can move the gradients at and beside Pt. In our tests it moved some heavy elements' by next to nothing, and Bi's in Bi₂Se₃ by over half.", "We haven't compared a gradient at Pt with measurement, so the known error doesn't cover it.", "The gradients are those of the magnetic state, whose order, uneven filling of the orbitals or slight distortion can give a site a gradient or an asymmetry that the structure's symmetry forbids. Where it makes a site's atoms differ, the largest is given. An NQR line leaves out the hyperfine field of that order, which would split it.", "The remaining notes are on the crystal's structure and ground state.", "r²SCAN can give a metal moments that are too large, or that the real one lacks, and can choose the wrong order.", "r²SCAN's large moments on Mn made several metals' volumes over 5% too large in our tests."], "caution": "Some of these results are doubtful; see the notes after them.", "structure": {"cell": {"a": 7.549, "b": 7.931, "c": 3.957}, "sites": [["Mn", "2a", 0, 0, 0], ["Mn", "4j", 0, 0.2628, 0.5], ["Pd", "2b", 0.5, 0, 0], ["Pd", "4h", 0.2359, 0, 0.5], ["Pt", "4e", 0.25, 0.25, 0]], "relaxed_in": "r²SCAN", "starting_structure": "a calculated one from the Open Quantum Materials Database"}, "values": {"sites": {"Mn1": {"Vzz_1e21_V_per_m2": -1.84, "asymmetry": 0.9, "isotope": "55Mn", "quadrupole_coupling_size_MHz": 14.7, "highest_NQR_line_MHz": 3.94}, "Mn2": {"Vzz_1e21_V_per_m2": 1.25, "asymmetry": 0.57, "isotope": "55Mn", "quadrupole_coupling_size_MHz": 10.0, "highest_NQR_line_MHz": 2.84}, "Pd1": {"Vzz_1e21_V_per_m2": -2.42, "asymmetry": 0.51, "isotope": "105Pd", "quadrupole_coupling_size_MHz": 38.6, "highest_NQR_line_MHz": 11.1}, "Pd2": {"Vzz_1e21_V_per_m2": 2.99, "asymmetry": 0.74, "isotope": "105Pd", "quadrupole_coupling_size_MHz": 47.7, "highest_NQR_line_MHz": 13.2}, "Pt": {"Vzz_1e21_V_per_m2": 9.72, "asymmetry": 0.69, "Vzz_axis": "at 22° to its shortest bond (to Mn)"}}}, "ground_state": {"method": "r²SCAN", "program": "our DFT code", "energy_above_hull_meV_per_atom": 8, "magnetic_order": "ferrimagnetic"}, "notes_on_the_results": {"notes": ["By Löwdin's projections in our DFT code, Pt's d orbitals hold 9.16 electrons, and dxy + dx²−y² − (dxz + dyz)/2 − dz² is −0.03, with z along the axis of Vzz. These counts move charge from anions to cations, so they compare only between sites with like neighbours, and to about 0.03 electron. A positive imbalance makes Vzz more positive, but uneven p orbitals, which aren't counted, often outweigh it.", "The gradient at Pd1, Pd2 and Pt is what is left of large parts that cancel. In our repeats of gradients over 0.3 × 10²¹ V/m² that passed our other checks, our DFT code's and VASP's sizes differed by over a quarter at 3 of 36 sites of Pd.", "At Mn1, Mn2, Pd1 and Pd2, a coarser mesh of k-points may change the gradient by up to a quarter, or by 0.04 × 10²¹ V/m² where it is small.", "Where the asymmetry is near 1, Vzz's sign and axis say little."]}, "run_times": {"this_property": ["Our DFT code, r²SCAN single point with electric field gradients (8 atoms, 3,388 k-points, spin-polarised): 2.2 min on 16 vCPUs (Intel Xeon).", "Our DFT code, r²SCAN single point with electric field gradients on a coarser k-mesh as a check (8 atoms, 1,584 k-points, spin-polarised): 63 s on 16 vCPUs (Intel Xeon).", "Our DFT code, r²SCAN single point (8 atoms, 800 k-points, spin-polarised): 47 s on 16 vCPUs (Intel Xeon).", "Together these used 65 vCPU-minutes."]}}